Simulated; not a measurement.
{"formula": "Ni14IrSn", "space_group": "Amm2", "property": "plasma frequency and Fermi velocity", "method": {"name": "r²SCAN", "program": "The DFT code and BoltzTraP2 26.3.1", "known_error": "In our tests on 28 metals, its plasma frequencies missed the measured ones by 13% in the median and were mostly too high, most of all in the magnets Fe and FeSn, at 1.7 and 2.6 times the measured."}, "notes": ["BoltzTraP2 interpolated the bands from 3376 irreducible k-points. The sums over the Fermi surface are at 300 K, without spin–orbit coupling. The plasma frequency is Drude's, unscreened. All electrons are taken to have one mean free path λ, which isn't calculated. Correlations that make electrons heavier are left out.", "These are the figures of the magnetic order that is given, and can change much with that order.", "The remaining notes are on the crystal's structure and ground state.", "r²SCAN can give a metal moments that are too large, or that the real one lacks, and can choose the wrong order."], "values": {"plasma_frequency_eV": 3.86, "rms_fermi_velocity_1e5_m_per_s": 2.4, "resistivity_times_mean_free_path_1e-16_ohm_m2": 10.7, "lowest_plasma_frequency_eV": 3.59, "highest_plasma_frequency_eV": 4.29, "resistivity_times_mean_free_path_along_best_axis_1e-16_ohm_m2": 9.35, "resistivity_times_mean_free_path_along_worst_axis_1e-16_ohm_m2": 12.5, "spin_polarisation_of_current_percent": 50}, "structure": {"cell": {"a": 8.213, "b": 5.095, "c": 8.756}, "sites": [["Ni", "2a", 0, 0, 0.0016], ["Ni", "2a", 0, 0, 0.5], ["Ni", "4c", 0.2391, 0, 0.6652], ["Ni", "4c", 0.2453, 0, 0.1667], ["Ni", "4d", 0, 0.2481, 0.2493], ["Ni", "4e", 0.5, 0.2499, 0.0849], ["Ni", "8f", 0.2383, 0.2475, 0.4195], ["Ir", "2b", 0.5, 0, 0.3345], ["Sn", "2b", 0.5, 0, 0.8347]], "relaxed_in": "r²SCAN", "starting_structure": "a calculated one from the Alexandria database"}, "ground_state": {"method": "r²SCAN", "program": "dft", "energy_above_hull_meV_per_atom": 81, "magnetic_order": "ferromagnetic"}, "notes_on_the_results": {"notes": ["The plasma frequency is 4.29 eV along b, 3.67 along a and 3.59 along c, with a root mean square of 3.86.", "The resistivity times λ is 9.35 × 10⁻¹⁶ Ω m² along b, 10.8 along c and 12.5 along a, with a harmonic mean of 10.7.", "The mean plasma frequency is 3.34 eV for the majority spin and 1.94 eV for the minority spin, which add in squares. In these sums the two spins have 0.17 and 0.96 states per eV and atom, with root-mean-square velocities of 5.34 and 1.31 × 10⁵ m/s. With one relaxation time, the current's spin polarisation is 50%, in favour of the majority spin."]}, "run_times": {"this_property": ["r²SCAN single point with band energies, 30 runs (16 atoms, 1,200 k-points, spin-polarised): from 2.0 min (bands at 260 k-points) to 8.5 min (bands at 160 k-points) on 16 vCPUs, summing to 2.2 h.", "BoltzTraP2, band interpolation and Boltzmann transport, 4 runs (16 atoms): from 11 s (29 bands, 207 irreducible k-points) to 32 s (29 bands, 1,296 irreducible k-points) on 4 vCPUs (AMD EPYC), summing to 79 s.", "BoltzTraP2, band interpolation and Boltzmann transport (16 atoms, 29 bands, 3,376 irreducible k-points): 60 s on 32 vCPUs (AMD EPYC).", "Together these used 36 vCPU-hours."]}}